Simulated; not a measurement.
{"formula": "Cs3Ag2MnBr9", "space_group": "P-3m1", "property": "electric field gradients and quadrupole couplings", "method": {"name": "r²SCAN+U+rVV10 (U = 1.7 eV on Mn)", "program": "dft", "known_error": "In our tests on 74 crystals, none a known magnet or with a U, 83 quadrupole couplings lay typically 10% from the measured ones, but small ones can be far off, and in four salts with nearly degenerate d orbitals Fe's Mössbauer splittings were mostly 1.6 to 3 times too large."}, "notes": ["The gradients are for atoms at rest. Vzz is the tensor's principal value of largest size. A coupling is the size of eQVzz/h, for the isotope's tabulated quadrupole moment Q (Stone, IAEA, INDC(NDS)-0833, 2021). A site's number counts its element's sites in the structure's order.", "The gradients are those of the magnetic state, whose order, uneven filling of the orbitals or slight distortion can give a site a gradient or an asymmetry that the structure's symmetry forbids. Where it makes a site's atoms differ, the largest is given. An NQR line leaves out the hyperfine field of that order, which would split it.", "The remaining notes are on the crystal's structure and ground state.", "r²SCAN+U+rVV10 can choose the wrong magnetic order, or give one to a crystal that really has none."], "caution": "Some of these results are doubtful; see the notes after them.", "structure": {"cell": {"a": 7.577, "c": 9.331}, "sites": [["Cs", "1a", 0, 0, 0], ["Cs", "2d", "1/3", "2/3", 0.333], ["Ag", "2d", "1/3", "2/3", 0.834], ["Mn", "1b", 0, 0, 0.5], ["Br", "3e", 0.5, 0, 0], ["Br", "6i", 0.1634, 0.8366, 0.6626]], "relaxed_in": "r²SCAN+U+rVV10 (U = 1.7 eV on Mn)", "starting_structure": "a calculated one from the Alexandria database"}, "values": {"sites": {"Cs1": {"Vzz_1e21_V_per_m2": 0.39, "asymmetry": 0.0, "isotope": "133Cs", "quadrupole_coupling_size_MHz": 0.032, "highest_NQR_line_MHz": 0.007}, "Cs2": {"Vzz_1e21_V_per_m2": 0.03}, "Ag": {"Vzz_1e21_V_per_m2": null}, "Mn": {"Vzz_1e21_V_per_m2": null}, "Br1": {"Vzz_1e21_V_per_m2": 44.3, "asymmetry": 0.01, "Vzz_axis": "towards a neighbouring Ag", "isotope": "79Br", "quadrupole_coupling_size_MHz": 330, "highest_NQR_line_MHz": 165}, "Br2": {"Vzz_1e21_V_per_m2": 34.0, "asymmetry": 0.01, "Vzz_axis": "along its bonds to Ag and Mn", "isotope": "79Br", "quadrupole_coupling_size_MHz": 254, "highest_NQR_line_MHz": 127}}}, "ground_state": {"method": "r²SCAN+U+rVV10", "program": "dft", "energy_above_hull_meV_per_atom": 16, "magnetic_order": "antiferromagnetic"}, "notes_on_the_results": {"notes": ["In 10²¹ V/m², Vzz comes out as −0.24 (asymmetry 0.00) at Ag and −0.02 (asymmetry 0.00) at Mn. That isn't given as a value, since it changes much with the k-points.", "By Löwdin's projections, Br1's p orbital along the axis of Vzz holds 1.60 electrons, and the two across it 1.89 each on average; Br2's p orbital along the axis of Vzz holds 1.68 electrons, and the two across it 1.88 each on average. These counts move charge from anions to cations, so they compare only between sites with like neighbours, and to about 0.03 electron. In our tests such counts followed large changes of a gradient, but not always those of about 10%.", "At Cs1 and Cs2, a coarser mesh of k-points may change the gradient by up to a quarter, or by 0.04 × 10²¹ V/m² where it is small.", "At Cs2 the asymmetry comes out as 0.00, and 133Cs's coupling and highest NQR line as 0.0024 and 0.0005 MHz. Only Vzz is given as a value, and it shows only that the gradient is near zero, since in a metal so small a one may be mostly the k-mesh's noise.", "The remaining notes are on the crystal's structure and ground state.", "The electrons with a U may settle in several states, and this is the lowest that a search found in this cell.", "The ground state's Fermi level lies about 0.5 eV below a gap of about 2.2 eV, with 4 holes between them for every 30 atoms.", "The crystal comes out as a metal with its U, which suits insulators: a U favours moments, and an order of charges or orbitals that would open a gap can be missed."]}, "run_times": {"this_property": ["r²SCAN+U+rVV10 single point with electric field gradients, 2 runs (30 atoms, spin-polarised): 73 s (144 k-points) and 90 s (72 k-points) on 16 vCPUs (Intel Xeon).", "r²SCAN+U+rVV10 single point (30 atoms, 144 k-points, spin-polarised): 2.1 min on 16 vCPUs (Intel Xeon).", "Together these used 77 vCPU-minutes."]}}